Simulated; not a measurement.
{"formula": "ZrPd5", "space_group": "Cmmm", "property": "plasma frequency and Fermi velocity", "method": {"name": "r²SCAN", "program": "The DFT code and BoltzTraP2 26.3.1", "known_error": "In our tests on 28 metals, its plasma frequencies missed the measured ones by 13% in the median and were mostly too high, most of all in the magnets Fe and FeSn, at 1.7 and 2.6 times the measured."}, "notes": ["BoltzTraP2 interpolated the bands from 342 irreducible k-points. The sums over the Fermi surface are at 300 K, without spin–orbit coupling. The plasma frequency is Drude's, unscreened. All electrons are taken to have one mean free path λ, which isn't calculated. Correlations that make electrons heavier are left out."], "values": {"plasma_frequency_eV": 4.06, "rms_fermi_velocity_1e5_m_per_s": 5.9, "resistivity_times_mean_free_path_1e-16_ohm_m2": 18.4, "lowest_plasma_frequency_eV": 3.62, "highest_plasma_frequency_eV": 4.32, "resistivity_times_mean_free_path_along_best_axis_1e-16_ohm_m2": 16.4, "resistivity_times_mean_free_path_along_worst_axis_1e-16_ohm_m2": 21.7}, "structure": {"cell": {"a": 4.002, "b": 11.763, "c": 4.001}, "sites": [["Zr", "2a", 0, 0, 0], ["Pd", "2c", 0.5, 0, 0.5], ["Pd", "4i", 0, 0.3359, 0], ["Pd", "4j", 0, 0.1671, 0.5]], "relaxed_in": "r²SCAN", "starting_structure": "a calculated one from the Open Quantum Materials Database"}, "ground_state": {"method": "r²SCAN", "program": "dft", "energy_above_hull_meV_per_atom": 0, "magnetic_order": "none"}, "notes_on_the_results": {"notes": ["The plasma frequency is 4.32 eV along c, 4.21 along a and 3.62 along b, with a root mean square of 4.06. On their own k-mesh, these sums have 0.28 states per eV and atom at the Fermi level.", "The resistivity times λ is 16.4 × 10⁻¹⁶ Ω m² along c, 18.0 along a and 21.7 along b, with a harmonic mean of 18.4."]}, "run_times": {"this_property": ["r²SCAN single point with band energies, 2 runs (6 atoms, 480 k-points): 18 s (bands at 136 k-points) and 26 s (bands at 320 k-points) on 4 vCPUs (AMD EPYC).", "r²SCAN single point with band energies (6 atoms, 480 k-points, bands at 342 k-points): 9 s on 16 vCPUs (AMD EPYC).", "BoltzTraP2, band interpolation and Boltzmann transport, 2 runs (6 atoms, 5 bands): 6 s (136 irreducible k-points) and 7 s (342 irreducible k-points) on 4 vCPUs (Intel Xeon).", "Together these used 6.2 vCPU-minutes."]}}